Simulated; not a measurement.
{"formula": "Ir3Te2Se6", "space_group": "R-3", "property": "optical response and colour of a metal", "method": {"name": "r²SCAN", "program": "dft", "known_error": "In our tests on 21 metals, its reflectance near 633 nm missed the measured one by 4 percentage points in the median, but by 19 to 28 in copper, TiN and AuAl₂, and in an earlier test by 38 in VN."}, "notes": ["The spectrum is that of independent particles, without local fields or spin–orbit coupling. The free electrons' damping isn't calculated, but taken as 0.1 eV. The transitions between bands are smeared by 0.1 eV, and their lifetimes, which would smooth peaks and dips, are left out.", "A reflectance is a flat surface's at normal incidence, and the colour is that of its mirror reflection in daylight. They and ε are means over polarisations. The film is free-standing and has that mean ε, and the sunlight is AM1.5G. The sphere is far smaller than the wavelength, and a value for a range is a mean over photon energy.", "The lowest plasmon is taken as the first energy at which ε₁ rises through zero with an ε₂ under 2, or under 5 if that zero is sharp. The strongest peak of energy loss can lie far higher. Over 8 eV ε₁ often grazes zero, so the plasmon can be many eV wide, and another zero could have counted. Its energy hasn't been tested against measurement."], "values": {"unscreened_plasma_energy_of_free_electrons_eV": 2.36, "least_unscreened_plasma_energy_over_polarisations_eV": 1.71, "polarisation_of_plasmon_and_onset": "across c", "lowest_plasmon_eV": 21.5, "interband_onset_eV": null, "reflectance_percent": {"450 nm": 46, "550 nm": 41, "633 nm": 42, "650 nm": 42}, "permittivity_at_633_nm": {"ε1": 15, "ε2": 12}, "interband_ε2": {"0.5 eV": 6.8, "0.75 eV": 7.4, "1 eV": 3.7, "1.25 eV": 4.3, "1.5 eV": 8.4, "2 eV": 12, "3 eV": 17, "5 eV": 9.9}, "colour_CIELAB": {"L*": 71, "a*": 2, "b*": -4, "C*": 5}, "sunlight_absorbed_by_an_opaque_piece_percent": 59, "daylight_through_a_10_nm_film_percent": 30, "width_of_hyperbolic_range_eV": 0.0, "absorption_of_a_small_sphere_in_water_um2_per_um3": {"400 to 700 nm": 7.4, "700 to 1350 nm": 2.6}, "mean_interband_ε2_from_800_to_2500_nm": 5.8}, "structure": {"cell": {"a": 8.954, "c": 10.286}, "sites": [["Ir", "9d", 0.5, 0, 0.5], ["Te", "6c", 0, 0, 0.1347], ["Se", "18f", 0.0106, 0.2659, 0.3741]], "relaxed_in": "r²SCAN", "starting_structure": "a calculated one, made by putting other elements into a structure from the Materials Project or the Crystallography Open Database and relaxing it with the learned potential PET-OMat"}, "ground_state": {"method": "r²SCAN", "program": "dft", "energy_above_hull_meV_per_atom": 42, "magnetic_order": "none"}, "notes_on_the_results": {"notes": ["The free electrons' plasma energy is 2.36 eV (2.6 across c and 1.7 along c). The plasmon is given for light polarised across c, where the crystal conducts best. That polarisation's ε₁ first rises through zero at 0.62 eV, but with an ε₂ of 11 that is too damped to count as a plasmon. The lowest zero that is sharp, or has little loss, is the plasmon at 21.50 eV.", "Up to 8 eV, the mean ε₂ of the transitions between bands has a local peak of 18 at 3.5 eV. For light polarised across c, the ε₂ of the transitions between bands is already over 1 at 0.3 eV, the lowest energy that is looked at, so no onset is given. A clear window, in which it stays under 1 just above the plasmon, is looked for only where the plasmon lies under 5 eV.", "At 633 nm, depending on the polarisation, it reflects 39% across c and 47% along c, a contrast of 8 points.", "Between 0.5 and 5 eV, a small sphere of it in water absorbs with its most prominent peak at 0.60 eV, where its cross-section for each volume is 4.3 μm² per μm³ and ε is −0.94 + 11i for the polarisation that absorbs most. By 5 eV that cross-section has risen further, to 55. The sphere's plasmon needs ε₁ near −3.5 and a small ε₂.", "From 0.39 eV to 0.61 eV, ε₁ is negative for one polarisation and positive for another, and that is the widest of several such stretches. But to count as hyperbolic it has to be larger in size than ε₂ in both, and no such range is 0.05 eV wide. Within that stretch it comes nearest at 0.48 eV, where ε is −11 + 14i across c and 6.3 + 7.4i along c."]}, "run_times": {"this_property": ["r²SCAN single point with independent-particle optics (11 atoms, 250 k-points, 83 empty bands, k·p interpolation between the k-points): 28 min on 16 vCPUs (AMD EPYC)."]}}